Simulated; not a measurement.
{"material": "AlN with B on 16.7% of the cation sites, as a (0001) film at -2% biaxial strain", "wanted": "its permittivity, stiffness and piezoelectric constants", "series": ["AlN with 8 X on cation sites, in a cell of 48 formula units, as a film at -2% strain: the element X changes", "AlN with n B on cation sites, in a cell of 48 formula units, as a film at -2% strain: the number n changes", "AlN with 8 B on cation sites, in a cell of 48 formula units, as a film: the strain changes", "Wurtzites with 8 B on cation sites, in a cell of 48 formula units, as a film at -2% strain: the host changes"], "method": "Plane-wave PAW DFT in our DFT code, at 0 K, in a neutral periodic cell of 48 formula units, Al40B8N48, with a smooth cutoff centred at 570 eV (510 in HSE06). Structures were searched with the learned potential PET-MAD, and relaxed on the forces of r²SCAN+rVV10. The cations are in one fixed quasi-random arrangement. The film is a bulk cell with no surfaces, whose plane is held at this strain from the same composition's stress-free wurtzite phase (positive is tensile). Its height is free. Values in r²SCAN, PBEsol and LDA are each relaxed again in that functional, on its own lattice. Gaps are between the last filled and the first empty level on four k-points that include Γ, after a search for lower electronic states, and HSE06's are on the r²SCAN+rVV10 structures. Optical permittivities and Born charges are by perturbation theory, on k-points that our DFT code refines. The ions' harmonic response, the stiffness and the Berry phases are by finite differences on the k-point (¼, ¼, ¼).", "definitions": "Permittivities are relative and at fixed strain, stiffnesses are at fixed field, and piezoelectric constants are the proper ones. All are those of one domain, with no part from moving walls, hopping defects or a change of phase. Axis 3 is c, from a cation to the anion that it bonds along c, and the tensors are averaged about it. d33f = e33/C33 and e31f = e31 − e33·C13/C33 are a clamped film's, kt² = e33²/(e33² + ε₀·ε33·C33), and the sound speed is the longitudinal one at open circuit. Stiffnesses are the slopes of the stress in the strained state, and C13 is that of σ3. The effective polar frequency is that at which one vibration with all the Born charges' strength would give the ions' part of the permittivity. The shifts are means along axis 3, for a field or a strain along it, and linearity is tested only there. Coordinations are Hoppe's effective ones.", "known_errors": ["Mean errors of r²SCAN+rVV10 against measurements at room temperature, with marks that were set beforehand: undoped wurtzites' stiffness, 5% on 15 values (mark 10%); undoped wurtzites' piezoelectric constants, 17% on 6 values (mark 20%); undoped wurtzites' static permittivity, 8% on 5 values (mark 15%); AlScN's stiffness, 5% on 14 values (mark 10%) and 8% on 6 changes with doping (mark 50%); AlScN's piezoelectric constants e, 10% on 11 values (mark 20%) and 22% on 2 changes with doping (mark 50%); AlScN's piezoelectric constants d, 13% on 7 values (mark 30%); d33 in wurtzite alloys other than AlScN, 57% on 4 values (mark 30%), which misses; their gain in d33, 37% on 6 changes with doping (mark 50%); AlN alloys' coupling, 36% on 7 values (mark 30%) and 65% on 2 changes with doping (mark 50%), which misses; AlN alloys' sound speed, 6% on 5 values (mark 7%) and 20% on 3 changes with doping (mark 50%); AlN alloys' static permittivity, 19% on 8 values (mark 20%); wurtzites' optical permittivity, 12% on 11 values (mark 10%) and 37% on 5 changes with doping (mark 50%), which misses.", "For AlN and its alloys alone, the sizes were off by these amounts: static permittivity −35 to +15% (9 values); constants e −13 to +24% (14 values); constants d −22 to +28% (9 values); coupling −4 to +94% (7 values); stiffness −16 to +14% (19 values); optical permittivity −6 to −3% (3 values).", "Most alloys' measured values are films' or resonators', and laboratories differ by up to about half, so that error may not all be the method's. Strained films, GaN's piezoelectric constants and hosts other than AlN, GaN and ZnO weren't checked against measurements.", "Against denser k-meshes, in three alloys, the semilocal permittivities, stiffnesses and e33 moved by 0.2% at most, and the shears' e by under 2%.", "In 8 polar cells VASP, along our DFT code's patterns of shifts, differed on average by 12.6% in the ions' part of ε33, 1.2% in e33 and 0.3% in C33.", "In 12 nitride alloys, the standard deviation between two or three quasi-random arrangements was 0 to 8% in e33, 1 to 12% in d33f and 0 to 5% in ε33."], "doubts": ["Some of these results are doubtful; see the notes after them."], "phases": {"wurtzite": {"static_permittivity_33": {"r²SCAN+rVV10": 12.05, "r²SCAN": 12.15, "PBEsol": 10.61, "LDA": 10.13}, "static_permittivity_11": {"r²SCAN+rVV10": 8.11, "r²SCAN": 8.09, "PBEsol": 8.5, "LDA": 8.27}, "optical_permittivity_33": {"r²SCAN+rVV10": 4.56, "r²SCAN": 4.58, "PBEsol": 4.94, "LDA": 4.83}, "optical_permittivity_11": {"r²SCAN+rVV10": 4.28, "r²SCAN": 4.27, "PBEsol": 4.63, "LDA": 4.55}, "e33_C_per_m2": {"r²SCAN+rVV10": -0.86, "r²SCAN": -0.6, "PBEsol": 0.62, "LDA": 0.8}, "e31_C_per_m2": {"r²SCAN+rVV10": -0.57, "r²SCAN": -0.74, "PBEsol": -0.67, "LDA": -0.7}, "e15_C_per_m2": {"r²SCAN+rVV10": -0.38, "r²SCAN": -0.37, "PBEsol": -0.42, "LDA": -0.44}, "d33f_pm_per_V": {"r²SCAN+rVV10": -2.59, "r²SCAN": -1.61, "PBEsol": 1.5, "LDA": 1.83}, "e31f_C_per_m2": {"r²SCAN+rVV10": -0.25, "r²SCAN": -0.57, "PBEsol": -0.85, "LDA": -0.93}, "thickness_coupling_kt2_percent": {"r²SCAN+rVV10": 2.0, "r²SCAN": 0.9, "PBEsol": 1.0, "LDA": 1.6}, "C33_GPa": {"r²SCAN+rVV10": 333, "r²SCAN": 371, "PBEsol": 410, "LDA": 440}, "C11_GPa": {"r²SCAN+rVV10": 487, "r²SCAN": 484, "PBEsol": 455, "LDA": 476}, "C12_GPa": {"r²SCAN+rVV10": 182, "r²SCAN": 177, "PBEsol": 176, "LDA": 186}, "C13_GPa": {"r²SCAN+rVV10": 124, "r²SCAN": 108, "PBEsol": 120, "LDA": 127}, "C44_GPa": {"r²SCAN+rVV10": 126, "r²SCAN": 124, "PBEsol": 115, "LDA": 120}, "sound_speed_along_c_km_per_s": {"r²SCAN+rVV10": 9.97, "r²SCAN": 10.49, "PBEsol": 11.03, "LDA": 11.33}, "gap_eV": {"r²SCAN+rVV10": 5.22, "r²SCAN": 4.75, "PBEsol": 4.48, "LDA": 4.64, "HSE06": 5.97}, "lattice_constants_A": {"r²SCAN+rVV10": [2.958, 4.902], "r²SCAN": [2.961, 4.921], "PBEsol": [2.964, 4.908], "LDA": [2.942, 4.87]}, "what_explains_them_in_r²SCAN+rVV10": {"c_over_a": 1.657, "mean_u": 0.3772, "least_and_most_buckling_of_a_column_A": [0.49, 0.78], "volume_per_cation_site_A3": 18.57, "density_g_per_cm3": 3.424, "by_element": {"Al": {"coordination": 4.0, "bond_A": 1.858, "bader_charge_e": 2.5, "born_charge_11_33_e": [2.54, 2.69], "shift_against_N_pm_per_MV_per_cm": 0.25, "shift_against_N_pm_per_percent_of_strain": 0.34}, "B": {"coordination": 3.8, "bond_A": 1.626, "bader_charge_e": 2.21, "born_charge_11_33_e": [2.28, 2.39], "shift_against_N_pm_per_MV_per_cm": 0.56, "shift_against_N_pm_per_percent_of_strain": -3.0}, "N": {"coordination": 3.6, "bond_A": 1.794, "bader_charge_e": -2.45, "born_charge_11_33_e": [-2.49, -2.64]}}, "mean_stress_in_the_plane_GPa": -11.2, "effective_polar_frequency_11_33_per_cm": [709, 536], "ions'_part_of_the_permittivity_33": {"linear": 7.49, "between fields of ±1 MV/cm": 8.09}, "with_the_ions_clamped": {"e33_C_per_m2": -0.59, "C33_GPa": 553}, "ions'_part_of_e33_C_per_m2": {"linear": -0.27, "between strains of ±0.5%": -0.58}}}}, "changes": {"from": "AlN with B on 16.7% of the cation sites, as a (0001) film at 0% biaxial strain", "the wurtzite phase's static permittivity along c": {"r²SCAN+rVV10": 2.0, "r²SCAN": 2.03, "PBEsol": 0.11, "LDA": -0.04, "methods_agree_on_the_sign": "too close to tell"}, "the wurtzite phase's e33, in C/m²": {"r²SCAN+rVV10": -2.04, "r²SCAN": -1.71, "PBEsol": -0.75, "LDA": -0.65, "methods_agree_on_the_sign": "yes"}, "the wurtzite phase's d33 with its plane clamped, in pm/V": {"r²SCAN+rVV10": -5.52, "r²SCAN": -4.37, "PBEsol": -2.11, "LDA": -1.81, "methods_agree_on_the_sign": "yes"}, "the wurtzite phase's thickness coupling kt², in %": {"r²SCAN+rVV10": -1.7, "r²SCAN": -2.4, "PBEsol": -4.1, "LDA": -3.9, "methods_agree_on_the_sign": "yes"}, "the wurtzite phase's C33, in GPa": {"r²SCAN+rVV10": -71, "r²SCAN": -30, "PBEsol": 30, "LDA": 41, "methods_agree_on_the_sign": "no"}}, "r²SCAN+rVV10_structure_of_the_wurtzite_phase": {"cell_A": [[8.874, 0.0, 0.0], [0.0, 10.246, 0.0], [0.0, 0.0, 9.803]], "fractional_positions": {"Al": "0.9983 0.9980 0.0014; 0.1683 0.2523 0.0009; 0.9984 0.1717 0.2508; 0.1702 0.4235 0.2526; 0.0049 0.9995 0.5015; 0.1727 0.2498 0.5019; 0.9998 0.1661 0.7518; 0.1752 0.4245 0.7459; 0.9950 0.4985 0.0059; 0.1754 0.7463 0.9991; 0.9969 0.6644 0.2514; 0.1750 0.9114 0.2571; 0.0035 0.5018 0.4964; 0.1799 0.7431 0.5006; 0.0026 0.6661 0.7520; 0.1752 0.9100 0.7443; 0.3391 0.0000 0.0006; 0.4997 0.2503 0.9943; 0.3361 0.1640 0.2550; 0.5000 0.4279 0.2518; 0.4931 0.2542 0.5054; 0.3342 0.1699 0.7457; 0.3385 0.5053 0.9893; 0.5016 0.7487 0.0040; 0.5004 0.9093 0.2502; 0.4922 0.7445 0.4935; 0.4970 0.9131 0.7496; 0.8302 0.2487 0.0062; 0.6634 0.1728 0.2450; 0.6574 0.0032 0.5004; 0.8313 0.2528 0.4954; 0.6619 0.1697 0.7551; 0.8268 0.4157 0.7497; 0.6663 0.4994 0.0051; 0.8242 0.7519 0.0065; 0.8259 0.9157 0.2474; 0.6592 0.5006 0.4940; 0.8296 0.7515 0.4969; 0.6557 0.6605 0.7507; 0.8262 0.9171 0.7557", "B": "0.3353 0.9981 0.5017; 0.4991 0.4246 0.7437; 0.3400 0.6568 0.2505; 0.3372 0.5017 0.4849; 0.3415 0.6618 0.7449; 0.6649 0.0001 0.0015; 0.8328 0.4231 0.2551; 0.6676 0.6600 0.2560", "N": "0.0021 0.9957 0.1926; 0.1705 0.2534 0.1919; 0.0023 0.1692 0.4393; 0.1889 0.4254 0.4461; 0.0005 0.9941 0.6920; 0.1656 0.2539 0.6893; 0.9991 0.1669 0.9426; 0.1662 0.4211 0.9385; 0.9830 0.4913 0.1994; 0.1889 0.7371 0.1954; 0.0031 0.6726 0.4397; 0.1878 0.9204 0.4498; 0.9964 0.4992 0.6858; 0.1889 0.7333 0.6924; 0.9972 0.6702 0.9453; 0.1699 0.9151 0.9361; 0.3361 0.9978 0.1873; 0.4956 0.2601 0.1852; 0.3350 0.1472 0.4477; 0.4778 0.4242 0.4409; 0.3364 0.0022 0.6702; 0.4978 0.2734 0.6962; 0.3323 0.1653 0.9344; 0.5032 0.4172 0.9187; 0.3349 0.5187 0.1843; 0.5010 0.7284 0.2016; 0.3350 0.6446 0.4222; 0.4810 0.9209 0.4434; 0.3523 0.5106 0.6891; 0.4824 0.7409 0.6878; 0.3396 0.6698 0.9143; 0.5182 0.9226 0.9453; 0.6632 0.0025 0.1714; 0.8306 0.2725 0.1972; 0.6599 0.1712 0.4353; 0.8327 0.4204 0.4213; 0.6612 0.0023 0.6877; 0.8309 0.2484 0.6861; 0.6662 0.1485 0.9480; 0.8300 0.4141 0.9379; 0.6823 0.5082 0.2031; 0.8113 0.7406 0.1980; 0.6644 0.6677 0.4207; 0.8293 0.9214 0.4371; 0.6491 0.4912 0.6870; 0.8273 0.7475 0.6886; 0.6652 0.6642 0.9381; 0.8140 0.9251 0.9492"}}, "notes_on_the_results": {"doubts": ["The wurtzite phase's ions don't respond linearly to strains of ±0.5% in r²SCAN+rVV10, so its linear values may hold only for much smaller ones.", "The methods disagree widely on the wurtzite phase's d33 with its plane clamped, in pm/V: from -2.59 to 1.83."]}, "run_times": ["one phase's search with PET-MAD, and its r²SCAN+rVV10 relaxations in our DFT code (96 atoms): 140 s on 4 vCPUs (AMD EPYC).", "one phase's search with PET-MAD, and its r²SCAN+rVV10 relaxations in our DFT code (96 atoms): 214 s on 8 vCPUs (AMD EPYC).", "one phase's r²SCAN+rVV10 relaxations in our DFT code as a clamped film, with starts and steps from PET-MAD (96 atoms): 184 s on 4 vCPUs (Intel Xeon).", "r²SCAN+rVV10 relaxations and responses to fields and strains, for 1 phase, in our DFT code (96 atoms): 844 s on 8 vCPUs (AMD EPYC).", "the phases relaxed again in r²SCAN, in our DFT code, with steps from PET-MAD (96 atoms): 126 s on 4 vCPUs (AMD EPYC).", "r²SCAN relaxations and responses to fields and strains, for 1 phase, in our DFT code (96 atoms): 460 s on 8 vCPUs (AMD EPYC).", "the phases relaxed again in PBEsol, in our DFT code, with steps from PET-MAD (96 atoms): 63 s on 4 vCPUs (AMD EPYC).", "PBEsol relaxations and responses to fields and strains, for 1 phase, in our DFT code (96 atoms): 297 s on 8 vCPUs (AMD EPYC).", "the phases relaxed again in LDA, in our DFT code, with steps from PET-MAD (96 atoms): 78 s on 4 vCPUs (AMD EPYC).", "LDA relaxations and responses to fields and strains, for 1 phase, in our DFT code (96 atoms): 259 s on 8 vCPUs (AMD EPYC).", "HSE06 single points in our DFT code, with a search for lower electronic states (96 atoms): 10 s on one H200."]}